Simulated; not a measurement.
{"formula": "In2O3", "space_group": "C2/m", "property": "relaxed structure and formation energy", "method": {"name": "r²SCAN", "program": "dft", "known_error": "On oxides and halides in our tests, it missed measured formation enthalpies by 0.07 eV per atom and volumes by 1% on average. Its competing phases and elements may have used any of our builds. Put on one zero, their energies agreed within 0.13 meV per atom in nine of ten, but about one magnetic run in fifty ended in another state."}, "notes": ["A learned potential took the relaxation's first steps, and DFT finished it. No distortion of lower symmetry was looked for, except any that an order of spins or orbitals brings, so the crystal may be unstable against one.", "The hull is built from a list of measured and predicted phases of these elements, in the same method. Most of those were relaxed by a learned potential and then loosely by DFT, which in a few left the potential's cell as it was.", "A label such as In1 counts that element's sites, in the structure's order.", "The formation energy is relative to tetragonal In and O₂ molecules.", "The gap of an oxide of Zn, Cd, In or tetravalent Sn in r²SCAN is often half the real one."], "caution": "Some of these results are doubtful; see the notes after them.", "values": {"formation_energy_eV_per_atom": -1.764, "energy_above_hull_meV_per_atom": 87, "cohesive_energy_eV_per_atom": 4.43, "band_gap_eV": 1.56, "gap_is_direct": false, "least_direct_gap_eV": 1.62, "density_g_per_cm3": 6.99, "volume_Å3_per_atom": 13.2, "magnetic_order": "none", "dimensions_of_bonding": 3, "is_polar": false, "nearest_neighbours_Å": {"In–O": 2.06}, "neighbours": {"In1": "6 O (2 at 2.07, 2 at 2.12 and 2 at 2.51 Å)", "In2": "6 O at 2.06 to 2.30 Å [InO₆ octahedron, uneven bonds, angles 78 to 102°]", "O1": "4 In (1 at 2.12, 2 at 2.15 and 1 at 2.25 Å)", "O2": "5 In (1 at 2.12, 2 at 2.30 and 2 at 2.51 Å)", "O3": "3 In (1 at 2.06 and 2 at 2.07 Å)"}, "shortest_distances_of_other_pairs_Å": {"In–In": 3.1}, "lowest_mixture_of_other_formulas": [{"formula": "InO2", "space_group": "Pnnm", "share_of_atoms": 0.6, "formation_energy_eV_per_atom": -1.188, "structure_is_from": "the Materials Project"}, {"formula": "InO", "space_group": "I4/mmm", "share_of_atoms": 0.4, "formation_energy_eV_per_atom": -1.547, "structure_is_from": "Alexandria"}], "energy_above_that_mixture_meV_per_atom": -432}, "measured": ["Measured on In2O3 (Ia-3): band gap 2.7 eV.", "Measured on In2O3 (Ia-3): band gap 2.8 eV (indirect).", "Measured on In2O3 (cubic, Ia-3): band gap 2.8 eV.", "Measured on In2O3 (cubic, Ia-3): band gap 2.6 eV (indirect, forbidden).", "Measured on In2O3 (cubic, Ia-3): band gap 2.8 eV (direct).", "Measured on In2O3 (cubic, Ia-3): cohesive energy 4.4626 eV per atom (0 K).", "Measured on In2O3 (cubic, Ia-3): cohesive energy 2152 kJ/mol (atomization energy at 0 K).", "Measured on In2O3 (D5_3, Ia-3): density 7.179 g/cm³.", "Measured on In2O3 (bcc, Ia-3): density 7.18 g/cm³.", "Measured on In2O3 (Ia-3): formation enthalpy -221.3 kcal/mol, or -1.919 eV/atom (298 K).", "Measured on In2O3 (Ia-3): formation enthalpy -925.8 kJ/mol (298 K, Kubaschewski thermochemical tables).", "Measured on In2O3 (Ia-3): optical gap 3.75 eV (direct, undoped).", "Measured on In2O3 (R-3c): volume 12.61 Å³/atom (diffraction)."], "structure": {"cell": {"a": 12.125, "b": 3.305, "c": 6.862, "beta": 106.33}, "sites": [["In", "4i", 0.1332, 0, 0.3245], ["In", "4i", 0.3512, 0, 0.173], ["O", "4i", 0.16, 0, 0.0326], ["O", "4i", 0.2069, 0, 0.6443], ["O", "4i", 0.473, 0, 0.7031]], "relaxed_in": "r²SCAN", "before_relaxation": {"source": "a calculated one from the Alexandria database", "space_group": "C2/m", "cell": {"a": 12.306, "b": 3.362, "c": 6.928, "beta": 106.1}, "sites": [["In", "4i", 0.1315, 0, 0.3248], ["In", "4i", 0.3507, 0, 0.1723], ["O", "4i", 0.1606, 0, 0.0339], ["O", "4i", 0.2053, 0, 0.6435], ["O", "4i", 0.4738, 0, 0.7047]]}}, "notes_on_the_results": {"notes": ["In a separate calculation of its elastic constants at 0 K, a strain lowered the structure's energy, so it came out mechanically unstable. These values are for it undistorted.", "Through its 6 O, each In shares a face with 1 In, edges with 4 In, and corners with 8 In (In–O–In 117 to 141°).", "The crystal lies 87 meV per atom above another structure of this formula, a measured one (COD 2310009) in space group Ia-3. That structure has a formation energy of −1.851 eV per atom and 13.1 Å³ per atom, and is listed with 40 atoms in its primitive cell. On its own mesh of k-points, that structure's gap is 1.7 eV in r²SCAN.", "No moments survive from a start with parallel spins.", "The band gap is indirect, from the zone-boundary point k = (1, 0, −0.5) to Γ. The least direct gap lies at Γ. Here k is in the reciprocal axes of the conventional cell."]}, "run_times": {"relaxation_and_ground_state": ["The learned potential PET-MAD, first guess at the structure, which DFT may not use (10 atoms): 16 s on 4 vCPUs (AMD EPYC).", "r²SCAN single point, 2 runs (10 atoms): 11 s (80 k-points, spin-polarised) and 12 s (288 k-points) on 4 vCPUs (AMD EPYC).", "r²SCAN relaxation (10 atoms, 80 k-points, 4 steps): 10 s on 4 vCPUs (AMD EPYC).", "r²SCAN single point with band energies (10 atoms, 80 k-points, bands at 157 k-points): 7 s on 16 vCPUs (AMD EPYC).", "r²SCAN single point with band energies (10 atoms, 80 k-points, bands at 10 k-points): 7 s on 4 vCPUs (AMD EPYC).", "Together these used 5.6 vCPU-minutes."]}}